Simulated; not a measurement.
{"formula": "Ba2AuSn2", "space_group": "C2/m", "property": "electric field gradients and quadrupole couplings", "method": {"name": "r²SCAN", "program": "dft", "known_error": "These runs use's own PAW data, which differ from the ground state's."}, "notes": ["The gradients are for atoms at rest. Vzz is the tensor's principal value of largest size. A coupling is the size of eQVzz/h, for the isotope's tabulated quadrupole moment Q (Stone, IAEA, INDC(NDS)-0833, 2021). A site's number counts its element's sites in the structure's order.", "Spin–orbit coupling is left out, which can move the gradients at and beside Au and Sn. In our tests it moved some heavy elements' by next to nothing, and Bi's in Bi₂Se₃ by over half.", "At Ba1, Ba2, Sn1 and Sn2, a coarser mesh of k-points may change the gradient by up to a quarter, or by 0.04 × 10²¹ V/m² where it is small."], "caution": "The crystal's structure or ground state is in some doubt; see the notes after the results.", "values": {"sites": {"Ba1": {"Vzz_1e21_V_per_m2": -3.53, "asymmetry": 0.42, "isotope": "137Ba", "quadrupole_coupling_size_MHz": 20.2, "highest_NQR_line_MHz": 10.4}, "Ba2": {"Vzz_1e21_V_per_m2": -4.57, "asymmetry": 0.33, "isotope": "137Ba", "quadrupole_coupling_size_MHz": 26.1, "highest_NQR_line_MHz": 13.3}, "Au": {"Vzz_1e21_V_per_m2": 39.6, "asymmetry": 0.21, "Vzz_axis": "at 88° to its shortest bond (to Sn)", "isotope": "197Au", "quadrupole_coupling_size_MHz": 524, "highest_NQR_line_MHz": 264}, "Sn1": {"Vzz_1e21_V_per_m2": -5.35, "asymmetry": 0.37}, "Sn2": {"Vzz_1e21_V_per_m2": 12.4, "asymmetry": 0.23}}}, "structure": {"cell": {"a": 12.777, "b": 4.859, "c": 13.28, "beta": 122.31}, "sites": [["Ba", "4i", 0.0613, 0, 0.3511], ["Ba", "4i", 0.2035, 0, 0.105], ["Au", "4i", 0.25, 0, 0.6898], ["Sn", "4i", 0.3705, 0, 0.4163], ["Sn", "4i", 0.5003, 0, 0.1123]], "relaxed_in": "r²SCAN", "starting_structure": "a guess, made by putting other elements into a known structure and scaling its cell"}, "ground_state": {"method": "r²SCAN", "program": "dft", "energy_above_hull_meV_per_atom": 36, "magnetic_order": "none"}, "notes_on_the_results": {"notes": ["By Löwdin's projections in the DFT code, Au's d orbitals hold 9.67 electrons, and dxy + dx²−y² − (dxz + dyz)/2 − dz² is −0.04, with z along the axis of Vzz. These counts move charge from anions to cations, so they compare only between sites with like neighbours, and to about 0.03 electron. A positive imbalance makes Vzz more positive, but uneven p orbitals, which aren't counted, often outweigh it.", "The gradient at Au is less sure than the known error says. Those of linear gold(I) were 11 to 38% too small, and those of square-planar gold(III) up to 1.9 mm/s off, most of all where the measured one is near zero.", "The remaining notes are on the crystal's structure and ground state.", "The crystal's relaxation moved far from the starting structure."]}, "run_times": {"this_property": ["r²SCAN single point with electric field gradients (10 atoms, 1,200 k-points): 92 s on 16 vCPUs (Intel Xeon).", "r²SCAN single point with electric field gradients on a coarser k-mesh as a check (10 atoms, 540 k-points): 2.2 min on 4 vCPUs (Intel Xeon).", "r²SCAN single point (10 atoms, 288 k-points): 39 s on 16 vCPUs (Intel Xeon).", "Together these used 44 vCPU-minutes."]}}